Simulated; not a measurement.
{"formula": "MoS2", "space_group": "P6_3/mmc", "property": "a dopant's or impurity's charge states, levels and formation energy", "of": {"defect": "interstitial Li"}, "series": ["Guests between the atoms in MoS2 (P6_3/mmc)", "Li between the atoms in different crystals"], "results": {"r²SCAN+rVV10": {"method": {"name": "r²SCAN+rVV10 supercell at one k-point, searched from several starting structures in PBEsol, corrected for its size, and set against HSE06's band edges, with the energies of the states that are stable or nearly so from a larger supercell of 114 atoms at four k-points", "program": "VASP 6.6.1 for the supercells and the alignment of the band edges, and our DFT code for the host's permittivities, gap in HSE06 and competing phases, with our own scripts for the search, the relaxations and the size correction", "known_error": "As it's run here, against 10 measured levels of interstitials (all in Si or Ge), this method was 0.08 eV off on average, or 7% of the gap (18% at worst), where guessing mid-gap is 27% off. Any that it didn't find in the gap (2) count as at its edge. That passed our mark. The tests of the method as it's run here weren't blind: the calculation, and our rules for which values count, were refined after results on those cases had been seen, though nothing was fitted to them. Formation energies were checked only for 8 interstitial 3d metals in Si, and were 0.43 eV (16%) from measured ones on average, and mostly too low.", "formation_energies": "They are VASP's, all lowered by 0.01 eV, which is our DFT code's difference from it on single points at a charge of +1, each with its own elements. That is because VASP's PAW files here are lighter."}, "values": {"host_band_gap_in_HSE06_eV": 1.48, "stable_charges": [1, 0], "transition_levels": [{"charges": "+1/0", "rests_on": "a hydrogen-like model with r²SCAN's band mass", "above_valence_band_eV": 1.39, "below_conduction_band_eV": 0.09, "kind": "shallow donor"}], "formation_energy_with_fermi_level_at_valence_band_top_eV": {"+1": -0.27, "0": 1.12}, "formation_energy_with_fermi_level_in_mid_gap_eV": 0.47, "growth_for_these_energies": {"favours_the_defect": "most", "chemical_potentials_from_elements_at_0_K_eV": {"Li": -1.65}, "in_equilibrium_with": ["solid Li₂Mo₃S₄ from the Materials Project", "solid Li₂S from the Materials Project"]}}, "bader_charges": {"method": "Bader's partition of r²SCAN+rVV10's density in our DFT code, on VASP's structures and spins, in units of e. They are usually much smaller than formal charges.", "by_the_cell's_charge": {"+1": {"guest": 0.89, "nearest_neighbours": [{"element": "S", "count": 6, "mean_charge": -0.77, "in_the_perfect_crystal": -0.66}]}}}, "second_code": {"method": "Our DFT code repeated the stable states in r²SCAN+rVV10 as single points on VASP's structures and spins, with its own PAW files and its own energies of the elements. It then searched each for a lower electronic state, with the spin free and the atoms held. The structures, the band edges, any change in a larger supercell and any hydrogen-like estimate are taken from the first calculation, so those aren't checked.", "formation_energy_from_the_elements_in_mid_gap": {"VASP_eV": -1.17, "dft_eV": -1.18, "difference_as_percent": -0.9}, "search_by_charge": {"+1": "It found no state more than 0.05 eV lower."}}}, "HSE06": {"method": {"name": "HSE06 supercell at one k-point, with the atoms relaxed from where r²SCAN+rVV10 left them after a search in PBEsol, and corrected for its size, with r²SCAN+rVV10's changes of energy in a larger supercell of 114 atoms at four k-points", "program": "Our DFT code, after the semilocal runs in VASP 6.6.1, with our own scripts for the search, the relaxations and the size correction", "known_error": "As it's run here, against 9 measured levels of interstitials (all in Si or Ge), this method was 0.13 eV off on average, or 12% of the gap (28% at worst), where guessing mid-gap is 26% off. Any that it didn't find in the gap (2) count as at its edge. That missed our pass mark, since it lacked over a fifth of the levels. It gave no value for 1 more. The tests of the method as it's run here weren't blind: the calculation, and our rules for which values count, were refined after results on those cases had been seen, though nothing was fitted to them."}, "values": {"host_band_gap_eV": 1.35, "stable_charges": [1, 0], "transition_levels": [{"charges": "+1/0", "rests_on": "a hydrogen-like model with r²SCAN's band mass", "above_valence_band_eV": 1.26, "below_conduction_band_eV": 0.09, "kind": "shallow donor"}]}}, "DD-RSH-CAM": {"method": {"name": "DD-RSH-CAM supercell at one k-point, with the atoms relaxed from where r²SCAN+rVV10 left them after a search in PBEsol, and corrected for its size, with r²SCAN+rVV10's changes of energy in a larger supercell of 114 atoms at four k-points", "program": "Our DFT code, after the semilocal runs in VASP 6.6.1, with our own scripts for the search, the relaxations and the size correction", "known_error": "As it's run here, against 9 measured levels of interstitials (all in Si or Ge), this method was 0.23 eV off on average, or 20% of the gap (54% at worst), and mostly too high, where guessing mid-gap is 26% off. Any that it didn't find in the gap (2) count as at its edge. That missed our pass mark, since it lacked over a fifth of the levels. It gave no value for 1 more. The tests of the method as it's run here weren't blind: the calculation, and our rules for which values count, were refined after results on those cases had been seen, though nothing was fitted to them."}, "values": {"host_band_gap_eV": 1.38, "stable_charges": [1, 0], "transition_levels": [{"charges": "+1/0", "rests_on": "a hydrogen-like model with r²SCAN's band mass", "above_valence_band_eV": 1.29, "below_conduction_band_eV": 0.09, "kind": "shallow donor"}]}}}, "agreement": "The functionals r²SCAN+rVV10, HSE06 and DD-RSH-CAM agree that this defect can turn positive (a donor level), and that it is stable at a charge of +1 and 0. A level counts here however deep it is, and needn't dope the crystal. The one level that can be compared is (+1/0): r²SCAN+rVV10, HSE06 and DD-RSH-CAM make it shallow by the same hydrogen-like model, and differ by 1% of the gap. These results aren't independent: the hybrids start from r²SCAN+rVV10's structures and spins, or from each other's, and try no other charge, and r²SCAN+rVV10 takes HSE06's band edges.", "formation_energy_from_the_elements_in_mid_gap": {"about": "The guest comes from its element at 0 K, and any atom that it replaces returns to its own, so no compound limits their chemical potentials. The Fermi level is in the middle of HSE06's gap, and each method has its own lowest charge there. The elements have r²SCAN's structures and magnetic orders in each method, but for weak moments and moves worth under 0.05 eV, and any change that r²SCAN found in a larger supercell is added in each. Unless it's noted otherwise, the r²SCAN and rev-vdW-DF2 values are VASP's, shifted by our DFT code's difference from it on single points in r²SCAN. The HSE06 value comes from the same code and supercells as its levels, with no dispersion forces. The rev-vdW-DF2 value comes from single points in VASP on r²SCAN's structures and spins, at each charge within 0.5 eV of the lowest in r²SCAN. HSE06's and rev-vdW-DF2's formation energies haven't been checked against measurements.", "r²SCAN+rVV10": {"program": "VASP, shifted towards our DFT code", "charge": 1, "energy_eV": -1.18}, "HSE06": {"program": "our DFT code", "charge": 1, "energy_eV": -1.06, "by_charge_with_fermi_level_at_valence_band_top_eV": {"+1": -1.74}}, "rev-vdW-DF2": {"program": "VASP, shifted towards our DFT code", "charge": 1, "energy_eV": -1.03}, "agreement": {"on_the_sign": "they agree", "spread_eV": 0.15, "spread_as_percent_of_the_mean_size": 14}}, "explaining_quantities": {"about": "These are for the first supercell, and the charges that came out stable, except those whose energy is only an estimate. Each functional relaxes from the last one's structure, and stops once it's predicted to gain under 8 meV more (16 in r²SCAN, after its first step), so distances may be a few hundredths of an Å off its own minimum, or still the last one's. One k-point can split bonds that should be equal, by as much as 6% for a soft centre in a narrow gap, and so a splitting of that size doesn't show a real distortion. A guest's move off its site may be false too. Orbitals are Kohn–Sham ones at the supercell's one k-point, which misses the band edges, and count from that functional's own valence-band top with no correction for the cell's charge, so they aren't transition levels. The nearest atoms needn't all be bonded.", "host_band_edges_on_r²SCAN+rVV10's_structure_with_the_mean_potentials_aligned": {"r²SCAN+rVV10": {"valence_band_top_eV": 0.0, "conduction_band_bottom_eV": 1.02}, "HSE06": {"valence_band_top_eV": -0.29, "conduction_band_bottom_eV": 1.19}}, "host_static_permittivity_in_r²SCAN_principal_values": [5.8, 14.8, 14.8], "r²SCAN+rVV10": {"moments_and_shares": "within VASP's atomic spheres", "by_charge": {"+1": {"no_atom_moved_in_this_functional": true, "nearest_atoms_Å": {"S": [2.43, 2.44, 2.46, 2.46, 2.48, 2.48]}, "largest_move_of_a_host_atom_Å": 0.07, "the_cell's_moment_μB": 0, "highest_filled_orbital": {"eV": -0.32, "percent_on_the_guest": 0}, "lowest_empty_orbital": {"eV": 1.29, "percent_on_the_guest": 0}}}}, "HSE06": {"moments_and_shares": "Hirshfeld's and Voronoi's, in our DFT code", "by_charge": {"+1": {"no_atom_moved_in_this_functional": true, "nearest_atoms_Å": {"S": [2.45, 2.45, 2.47, 2.47, 2.49, 2.49]}, "largest_move_of_a_host_atom_Å": 0.07, "the_cell's_moment_μB": 0, "highest_filled_orbital": {"eV": -0.36, "percent_on_the_guest": 0}, "lowest_empty_orbital": {"eV": 1.75, "percent_on_the_guest": 0}}}}, "DD-RSH-CAM": {"moments_and_shares": "Hirshfeld's and Voronoi's, in our DFT code", "by_charge": {"+1": {"no_atom_moved_in_this_functional": true, "nearest_atoms_Å": {"S": [2.45, 2.45, 2.47, 2.47, 2.49, 2.49]}, "largest_move_of_a_host_atom_Å": 0.07, "the_cell's_moment_μB": 0, "highest_filled_orbital": {"eV": -0.34, "percent_on_the_guest": 0}, "lowest_empty_orbital": {"eV": 1.76, "percent_on_the_guest": 1}}}}}, "structure": {"host": {"relaxed_in": "r²SCAN+rVV10", "relaxed_by": "our DFT code", "cell": {"a": 3.173, "c": 12.436}, "sites": [["Mo", "2c", "1/3", "2/3", 0.25], ["S", "4f", "1/3", "2/3", 0.6249]], "starting_structure": "a measured one from the Crystallography Open Database"}, "defect_in_r²SCAN+rVV10": {"supercell_vectors_Å": [[9.52, 0.0, 0.0], [4.76, 8.244, 0.0], [0.0, 0.0, 12.436]], "the_16_nearest_atoms_from_the_guest_by_charge_Å": {"+1": [["S", 0.02, -1.84, 1.6], ["S", -1.58, 0.95, 1.6], ["S", -1.58, -0.91, -1.64], ["S", 1.62, 0.95, 1.6], ["S", 1.62, -0.91, -1.64], ["S", 0.02, 1.86, -1.64], ["Mo", -1.57, -0.9, 3.14], ["Mo", 1.61, -0.9, 3.14], ["Mo", 0.02, 1.86, 3.14], ["Mo", 0.02, -1.82, -3.18], ["Mo", -1.57, 0.93, -3.19], ["Mo", 1.61, 0.93, -3.19], ["S", -3.15, -1.81, 1.58], ["S", 3.19, -1.81, 1.58], ["S", -3.16, 1.84, -1.62], ["S", 0.02, -3.66, -1.63]]}}}, "notes": {"on all the methods": ["Charges from +1 to −1 were calculated, in a supercell of 54 atoms whose images lie 9.5 Å apart. There, at one mean-value k-point, away from Γ, VASP relaxed 24 defect structures with PBEsol, and then, with r²SCAN+rVV10, the best at each charge that the defect held. A relaxation stops, often at its first step in the second functional, once it is predicted to gain under 4 meV more in the first or 8 meV in the second (16 after its first step), and that gain is counted. One that runs out of steps may have up to 50 meV left. The size correction (after Kumagai and Oba) uses a static permittivity of 5.8 to 14.8 by axis. That correction takes the crystal as uniform, and served for the search's comparisons of sites, structures and spins in PBEsol and r²SCAN+rVV10, and for relaxation energies. For the formation energies and levels it was then replaced, in each functional and supercell, by a like correction for a Gaussian charge in a stack of dielectric slabs, one for each layer, with 0.7 Å of vacuum between them and the same overall permittivities. That includes a dipole across the nearest gap between layers, whose size was matched to the far atoms' potentials. None of the tests against measurements used the slabs. Of the structures in PBEsol, 12 began from random places, at a charge of +1. Where PBEsol left other forms near the best there, the lowest few were relaxed in r²SCAN+rVV10 too. Last, three in PBEsol began from the best structure of a nearby charge. That stage found no clearly lower state that is counted. Since the first supercell's size can decide between close structures, one more of them, at a charge of +1, was relaxed in r²SCAN+rVV10 in a larger one too. No clearly lower state came of that.", "Each layer's mean position in its plane was held, since in a supercell one defect can make whole layers slide, as it couldn't in a large crystal.", "Only its likeliest places and some random ones were calculated, so a lower one may have been missed.", "A guest that takes a host atom's site, and leaves that atom between the others, can count as this defect too, but the search often misses such forms. The values aren't compared with those of the two as separate defects, which may cost less.", "Only the nearest neighbours are listed, so longer bonds may be left out.", "Every value leaves out spin–orbit coupling, which in r²SCAN+rVV10 hardly changes the host's gap.", "The host was relaxed with its symmetry kept. On a coarser k-mesh that both codes took, VASP's gap with the supercell's PAW files differs from our DFT code's in HSE06 by +0.013 eV (+0.9%), and in DD-RSH-CAM by +0.011 eV (+0.7%).", "DD-RSH-CAM's share of exact exchange comes from the electronic permittivity in r²SCAN, and wasn't made self-consistent. Fitted to the screening in the random-phase approximation on r²SCAN's bands, its inverse range is 1.39 Å⁻¹.", "The search can still miss a lower structure. In 91 settled defects of a random sample, twelve further random starting structures at each charge that they held lowered the least energy at some Fermi level by over 0.1 eV in 11, in r²SCAN's first supercell. The median of those falls was 0.4 eV (17% of the gap), and the largest 1.9 eV. Counting unstable charges too, 27 of 424 states fell by over 0.1 eV. This record's values include no such further random structures.", "To scale any error here, 0.1 eV is 6.8% of this crystal's gap in HSE06. The tests and other runs of ours that the methods' notes cite mostly used earlier builds of the programs."], "on r²SCAN+rVV10": ["Aligned by the mean electrostatic potential, HSE06's valence-band top lies 0.29 eV below r²SCAN+rVV10's, and its conduction-band bottom 0.17 eV above r²SCAN+rVV10's, whose gap is 1.02 eV with the supercell's settings. Unless it is said below, a deep level stays put while those edges move, so its depth changes by that edge's shift.", "With r²SCAN+rVV10, VASP also relaxed the states that are stable or nearly so in a larger supercell, of 114 atoms whose images lie 13.8 Å apart, and corrected them likewise. That changed their energies by +0.01 eV at +1. In that cell they and the perfect crystal were last relaxed with four k-points in place of one, which by itself changed their energies by up to 0.01 eV. The results include those changes, while the structures are the first cell's. Any other charge takes the change of the nearest one that was repeated. Counting from the valence-band top, the first cell alone gave (+1/0) shallow, about 0.09 eV from the conduction-band bottom by a hydrogen-like model.", "The level (+1/0) is shallow: no deeper state of its electron was found by a search that began in PBEsol, and a hydrogen-like model with a calculated band mass of 0.78 free-electron masses binds it by roughly 0.09 eV.", "At a charge of +1, it has 6 S at 2.43 to 2.48 Å.", "From its element at 0 K, whatever else that would form, it costs 1.65 eV less.", "With the Fermi level at the valence-band top, the formation energy is 3.52 eV at a charge of −1. By these runs that charge is never stable, and in a larger cell the defect may not keep it.", "With the Fermi level less than 0.27 eV above the valence-band top its energy is below zero, so it would form until it had pushed the Fermi level back.", "The chemical potentials rest on energies at 0 K in r²SCAN+rVV10, by our DFT code, of the elements, the host and any competing phases, each relaxed within its symmetry and searched for lower magnetic states in small cells. Those phases were picked from lists of known and predicted crystals by earlier calculations and learned potentials' estimates, so one may have been missed. Unmeasured cells that seem to be only the host with a little of the guest weren't counted.", "The potentials depend on a compound of which our lists have no measured structure. If it isn't really so stable, the defect would usually cost less."], "on HSE06": ["Our DFT code then relaxed the perfect cell and four of the defect's structures in HSE06, on the same lattice but without dispersion forces. The perfect cell's atoms moved by up to 0.02 Å, which gained 0.14 eV, and the defect's structures were given the same moves beforehand. The valence-band top and the gap of 1.35 eV are HSE06's by our DFT code for the crystal's own cell, whose atoms were relaxed likewise, but on a k-mesh and with its symmetry kept. That narrowed the gap by 0.13 eV.", "At each structure's end our DFT code searched for a lower electronic state, with the net spin free. The atoms were held in that search, so it can miss a state that is lower only once they have moved. At a charge of −1 the state that counts is that search's, with opposed moments and no net spin, and lies 0.37 eV below the state with no net spin from which the search began, which is part of its gain on relaxing.", "With r²SCAN+rVV10, VASP also relaxed the states that are stable or nearly so in a larger supercell, of 114 atoms whose images lie 13.8 Å apart, and corrected them likewise. That changed their energies by +0.01 eV at +1. In that cell they and the perfect crystal were last relaxed with four k-points in place of one, which by itself changed their energies by up to 0.01 eV. HSE06 wasn't run in that cell, and its energies at those charges are given the same changes. Any other charge takes the change of the nearest one that was repeated.", "As the Fermi level rises through the gap, the defect's charge goes from +1 to 0. (+1/0) is shallow: no deeper state of its electron was found, and a hydrogen-like model with a calculated band mass of 0.78 free-electron masses binds it by roughly 0.09 eV. No negative state was found to be stable in the gap (though the crossing (+1/−1) lies only 0.18 eV inside the conduction band).", "Counting from the valence-band top, the study from r²SCAN+rVV10's energies, in HSE06's gap of 1.48 eV on r²SCAN's structure, has (+1/0) shallow, about 0.09 eV from the conduction-band bottom by a hydrogen-like model.", "At a charge of +1, it has 6 S at 2.45 to 2.49 Å.", "At a charge of −1 it can rearrange, but the best such structure that was found misses being stable by 0.45 eV where it comes nearest: it has 4 S at 2.17 to 2.28 Å.", "The defect's own relaxation in HSE06 gained 0.00 eV at +1, 0.04 eV at 0 and 0.42 eV at −1.", "These further numbers aren't settled. Another state at a charge of 0 isn't counted, since some of the charge is in a band. If it is counted, then by HSE06's own states, at +1, 0 and −1, (+1/0) lies 0.10 eV inside the conduction band. The energy of so spread an electron depends on the cell. At its one k-point, the perfect crystal's lowest empty level lies 0.42 eV above the conduction-band bottom, and the electron gains up to 0.13 eV by exchange with itself.", "A shallow level's depth isn't the hybrid's own, since the model takes the mass and permittivity that the study in r²SCAN used."], "on DD-RSH-CAM": ["Our DFT code then relaxed the perfect cell and four of the defect's structures in DD-RSH-CAM, on the same lattice but without dispersion forces. The perfect cell's atoms moved by up to 0.02 Å, which gained 0.15 eV, and the defect's structures were given the same moves beforehand. The valence-band top and the gap of 1.38 eV are DD-RSH-CAM's by our DFT code for the crystal's own cell, whose atoms were relaxed likewise, but on a k-mesh and with its symmetry kept. That narrowed the gap by 0.11 eV. DD-RSH-CAM's share of exact exchange falls from 100% at short range to 8% at long range, which is the inverse of the crystal's electronic permittivity, and is half way between at 0.3 Å. Where a band edge is made of d levels whose shell isn't full, DD-RSH-CAM's gap can be far too wide: by 1 to 3 eV in the monoxides from MnO to NiO (Liu et al., 2020, J. Phys.: Condens. Matter 32, 015502). In our tests it is 0.7 eV too wide in TiO₂, whose shell is empty, and in LiCoO₂, whose cobalt has no moment, it is 6.5 eV where HSE06 gives 4.2.", "At each structure's end our DFT code searched for a lower electronic state, with the net spin free. The atoms were held in that search, so it can miss a state that is lower only once they have moved. At a charge of −1 the state that counts is that search's, with opposed moments and no net spin, and lies 0.34 eV below the state with no net spin from which the search began, which is part of its gain on relaxing.", "With r²SCAN+rVV10, VASP also relaxed the states that are stable or nearly so in a larger supercell, of 114 atoms whose images lie 13.8 Å apart, and corrected them likewise. That changed their energies by +0.01 eV at +1. In that cell they and the perfect crystal were last relaxed with four k-points in place of one, which by itself changed their energies by up to 0.01 eV. DD-RSH-CAM wasn't run in that cell, and its energies at those charges are given the same changes. Any other charge takes the change of the nearest one that was repeated.", "As the Fermi level rises through the gap, the defect's charge goes from +1 to 0. (+1/0) is shallow: no deeper state of its electron was found, and a hydrogen-like model with a calculated band mass of 0.78 free-electron masses binds it by roughly 0.09 eV. No negative state was found to be stable in the gap (though the crossing (+1/−1) lies only 0.13 eV inside the conduction band).", "Counting from the valence-band top, the study from r²SCAN+rVV10's energies, in HSE06's gap of 1.5 eV, has (+1/0) shallow, about 0.09 eV from the conduction-band bottom by a hydrogen-like model.", "At a charge of +1, it has 6 S at 2.45 to 2.49 Å.", "At a charge of −1 it can rearrange, but the best such structure that was found misses being stable by 0.34 eV where it comes nearest: it has 4 S at 2.18 to 2.28 Å.", "The defect's own relaxation in DD-RSH-CAM gained 0.00 eV at +1, 0.03 eV at 0 and 0.38 eV at −1.", "These further numbers aren't settled. Another state at a charge of 0 isn't counted, since some of the charge is in a band. If it is counted, then by DD-RSH-CAM's own states, at +1, 0 and −1, (+1/0) lies 0.03 eV inside the conduction band. The energy of so spread an electron depends on the cell. At its one k-point, the perfect crystal's lowest empty level lies 0.41 eV above the conduction-band bottom, and the electron gains up to 0.16 eV by exchange with itself.", "A shallow level's depth isn't the hybrid's own, since the model takes the mass and permittivity that the study in r²SCAN used."]}, "run_times": ["HSE06 single point, with a search for lower states, in our DFT code (54 atoms): 11 s on one H200.", "HSE06 relaxation, with a search for lower states, in our DFT code (54 atoms): 10 s on one H200.", "HSE06 band edges of the host in our DFT code (6 atoms): 6 s on 16 vCPUs (AMD EPYC).", "HSE06 relaxation of the host's own cell in our DFT code (6 atoms): 13 s on 8 vCPUs (AMD EPYC).", "HSE06 band edges of the host in our DFT code (6 atoms): 16 s on 8 vCPUs (Intel Xeon).", "HSE06 relaxation, with a search for lower states, in our DFT code, 4 runs (55 atoms): 186 to 2,323 s each on 8 vCPUs (AMD EPYC, Intel Xeon).", "DD-RSH-CAM single point, with a search for lower states, in our DFT code (54 atoms): 20 s on one H200.", "DD-RSH-CAM relaxation, with a search for lower states, in our DFT code (54 atoms): 12 s on one H200.", "DD-RSH-CAM band edges of the host in our DFT code (6 atoms): 6 s on 16 vCPUs (AMD EPYC).", "DD-RSH-CAM relaxation of the host's own cell in our DFT code (6 atoms): 11 s on 8 vCPUs (AMD EPYC).", "DD-RSH-CAM band edges of the host in our DFT code (6 atoms): 17 s on 8 vCPUs (Intel Xeon).", "DD-RSH-CAM relaxation, with a search for lower states, in our DFT code, 4 runs (55 atoms): 344 to 2,590 s each on 8 vCPUs (AMD EPYC, Intel Xeon).", "HSE06 single point of a reference in our DFT code (1 atoms): 7 s on 8 vCPUs (AMD EPYC).", "r²SCAN+rVV10 single point, with a search for lower states, in our DFT code, 2 runs (54 to 55 atoms): 86 to 142 s each on 8 vCPUs (AMD EPYC, Intel Xeon).", "r²SCAN+rVV10 single point of a reference in our DFT code (1 atoms): 7 s on 8 vCPUs (Intel Xeon)."]}